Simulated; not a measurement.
{"property": "binding of a point defect to a dislocation", "host": "ZnSe", "host_structure": "zinc-blende", "dislocation": "perfect screw dislocation", "burgers_vector": "1/2⟨110⟩, 4.01 Å long", "line": "⟨110⟩", "form": "another bonding, which relaxed from the start 'glide set, reconstructed with a double period'", "defect": "interstitial Cu", "series": ["Interstitials at the perfect screw dislocation (glide set) in ZnSe, by defect", "Interstitial Cu at the dislocations of ZnSe, by dislocation"], "definition": "The defect's energy in the perfect crystal less that at its best place found at the core, each over the same cell without it, so that a positive value means attraction. The defect is defined by the atoms added and removed, and may take any shape. The main value has the Fermi level at the middle of each method's own gap, and on each side the charge that HSE06 makes stable there, among those found. The cores' own bands keep their filling.", "cell": "A periodic cell of 576 atoms, 16.0 Å long along the line, has two straight dislocations of opposite sign. Each lies 20 Å from the nearest other, and the cell was strained to cancel its mean stress, except along the line. They were begun undissociated, and the cell is too small for widely split partials. One dislocation takes the defect.", "method": "Plane-wave PAW DFT in our DFT code, at 0 K, with no vibrations or spin–orbit coupling. Every run has a cutoff of 330 eV (the middle of its fade, and below the program's default for many elements), with our DFT code's larger frozen core for Se, and Gaussian smearing of 0.01 eV. r²SCAN relaxed the structures, at its own lattice. The values in HSE06 and a dielectric-dependent r²SCAN hybrid (15.6% exact exchange, which is 1/ε∞ in r²SCAN) are single points on those. Each supercell's energy follows our DFT code's search for lower electronic states, magnetic ones included. The reference is a perfect supercell of 576 atoms with the same length along the line. Forces are under 0.02 eV/Å, at the k-point (¼, ¼, ¼). Charged cells have Kumagai and Oba's correction, with r²SCAN's static permittivity (a mean of 9.5), and the two cells are aligned by the potential at the atoms farthest from the cores. A charge counts only where our own test finds its carriers bound to the defect, and not spread through the cell or along a core. A carrier that only a hybrid's own relaxation would trap is missed.", "search": "At the core the learned potential PET-MAD made 96 relaxations, from unlike hollows and other places and from random leaps. At each charge of the main search another learned potential relaxed 76 starts. In 168 more in all, the interstitial had changed places with a near atom. DFT relaxed 18 structures: the lowest of those, and at other charges its own lowest. The perfect crystal was searched likewise, with 7 in DFT.", "known_errors": "This kind of calculation missed its small check against measurements. In Si, r²SCAN binds neutral O 44% and neutral B 90% more strongly than measured, and neutral Au 53% more weakly, though measurements average over sites. A weaker check of sites, mostly against images of nitride alloys, passed with 9 of 10: in eight cases in GaN, AlN and diamond (four from one experiment) r²SCAN puts the solute on the observed side of the core, as its size alone would, and in GaN it picks the dislocation that gathers more Al, but not the one that gathers more Mg. Binding energies in other hosts, and the charge levels, are unchecked. In 15 repeats, a cell with 1.8 times the atoms changed r²SCAN's binding by 0.025 eV (3%) on average, and by up to 0.08 eV (20%) for a charged dopant in GaAs. In 5, a longer line changed it by 0.016 eV (1%) on average. In 29 random cases, two searches from different seeds, one twice as wide and neither with exchanges of atoms, gave main values within 0.05 eV in 25. For a vacancy and an interstitial in SiC they differed by 0.6 and 0.7 eV (19 and 66%). In 6 cases the energy at some charge differed by over 0.1 eV, so the other charges and the levels are less sure. On 67 bindings in 14 semiconductors, r²SCAN in VASP differed by 0.024 eV (2%) on average, and at most by 0.18 eV (43%), for Cu in InP. That leaves out five in which VASP ended in another spin state, and those in which it gave no value. In 58 tests of r²SCAN, PBEsol and RPBE on small cells, these settings gave forces within 0.5% of those at 600 eV with the default cores.", "doubts": ["Some of these results are doubtful; see the notes after them."], "charge": {"at_the_core": 1, "in_the_perfect_crystal": 1}, "binding_energy_eV": {"r²SCAN": 1.0, "HSE06": 0.9, "dielectric-dependent r²SCAN hybrid": 0.98}, "agreement": "All find attraction. They span 0.10 eV, or 10% of their mean size.", "by_charge": {"+3": {"r²SCAN at the core": "leaves holes in a band", "r²SCAN in the perfect crystal": "leaves holes in a band"}, "+2": {"r²SCAN at the core": "leaves holes in a band", "r²SCAN in the perfect crystal": "not calculated"}, "+1": {"r²SCAN at the core": "2 Se + 1 Zn at 2.26–2.62 Å, 0.0 μB", "r²SCAN in the perfect crystal": "4 Se + 6 Zn at 2.49–2.91 Å, 0.0 μB", "binding_eV": {"r²SCAN": 1.0, "HSE06": 0.9}}, "0": {"r²SCAN at the core": "2 Se + 3 Zn at 2.30–2.81 Å, 1.0 μB", "r²SCAN in the perfect crystal": "leaves electrons in a band"}, "−1": {"r²SCAN at the core": "2 Se + 3 Zn at 2.32–2.66 Å, 0.0 μB", "r²SCAN in the perfect crystal": "leaves electrons in a band"}, "−3": {"r²SCAN at the core": "leaves electrons in a band", "r²SCAN in the perfect crystal": "not calculated"}}, "charge_levels": {"about": "Transitions between the charges that count, in eV above the perfect crystal's valence edge, so with no shallow, hydrogen-like ones. HSE06 has only the charges that r²SCAN makes stable, or nearly so, in or near its gap, at the core or in the crystal. The core's are given only within the window in which the clean core stays neutral, as judged by the clean array's bands and by opening or forming a bond to trap two carriers, with like trials of one. Here it's narrowed by a deeper trap, which separate runs found by relaxing a guest's charged form without the guest.", "r²SCAN": {"crystal's_gap": 1.88, "in_the_perfect_crystal": "none found", "window": [0.12, 1.77], "at_the_core": {"+1/0": 1.54, "0/−1": 1.63}, "binding_eV_with_the_Fermi_level_at_the_window's_ends": [1.0, 1.37]}, "HSE06": {"crystal's_gap": 2.42, "in_the_perfect_crystal": "none found", "window": [0.4, 2.31], "at_the_core": {"+1/−1": 2.07}, "binding_eV_with_the_Fermi_level_at_the_window's_ends": [0.9, 1.39]}}, "by_place": {"about": "r²SCAN's binding at each unlike place that it relaxed, with the charge +1 there and in the perfect crystal.", "columns": ["x from the core's middle (Å)", "y", "the clean site's volume (% over the crystal's)", "nearest atoms", "binding (eV)"], "rows": [[4.1, -0.9, -0.8, "2 Se + 1 Zn at 2.26–2.62 Å", 1.0], [0.7, -0.8, 5.3, "2 Se + 2 Zn at 2.26–2.67 Å", 0.95], [3.9, -0.9, -0.8, "2 Se + 1 Zn at 2.25–2.53 Å", 0.91], [-5.6, -1.5, 0.1, "4 Se + 3 Zn at 2.42–2.89 Å", -0.06]]}, "structures_in_r²SCAN": {"about": "Of the main states. Atoms are given in Å from the guest, with z along the line, and at the core y normal to {111}. The crystal's nearest neighbours are 2.45 Å apart. An interstitial's clean site is the six nearest atoms of the clean cell. A Löwdin charge depends on its basis, and suits only a comparison of the two places.", "clean_core": {"period_ang": 4.01, "in_8.01_ang_of_line": {"rings_of_3_4_5_or_7_atoms": {}, "atoms_without_their_four_usual_neighbours": {"Se bonded to 3 Zn": 2, "Zn bonded to 3 Se": 2}}, "shortest_and_longest_bonds_ang": {"Zn–Se": [2.31, 2.59]}, "least_and_greatest_bond_angle_deg": [86, 135]}, "at_the_core": {"ang_from_the_core's_middle": 4.2, "clean_site's_Voronoi_volume_percent_over_the_crystal's": -0.8, "electron's_potential_energy_at_the_clean_site_over_the_far_atoms'_eV": 0.16, "nearest_atoms": "2 Se + 1 Zn at 2.26–2.62 Å", "host_atoms_that_moved_over_0.3_bonds": 3, "Lowdin_charge_e": 0.47, "moment_added_to_the_cell_muB": 0.0, "charge_correction_eV": 0.07, "atoms": ["Cu 0.00 0.00 0.00", "Se -0.02 0.04 2.26", "Se 0.04 0.03 -2.26", "Zn -2.01 1.12 1.24", "Zn -0.02 -2.35 1.62", "Zn 2.23 1.04 -1.85", "Zn 2.22 1.03 2.22", "Se 3.34 0.19 0.17", "Se -3.26 0.26 -0.72", "Se 1.13 -3.14 -0.38", "Zn -0.01 -2.39 -2.47", "Zn -2.08 1.06 -2.86", "Se -1.62 3.54 1.18", "Se -2.36 -3.06 1.27", "Zn 3.41 -2.27 -0.15", "Se 1.97 3.43 -1.26", "Zn -3.49 -2.22 -0.77", "Zn 0.77 4.25 0.82"]}, "in_the_perfect_crystal": {"nearest_atoms": "4 Se + 6 Zn at 2.49–2.91 Å", "host_atoms_that_moved_over_0.3_bonds": 0, "Lowdin_charge_e": 0.6, "moment_added_to_the_cell_muB": 0.0, "charge_correction_eV": 0.07, "atoms": ["Cu 0.00 0.00 0.00", "Se 0.00 -2.49 0.00", "Se 2.35 0.83 0.00", "Se -1.18 0.83 -2.03", "Se -1.18 0.83 2.03", "Zn 2.36 -1.67 0.00", "Zn -1.19 -1.67 -2.05", "Zn 1.18 1.68 -2.05", "Zn -1.19 -1.67 2.05", "Zn 1.18 1.68 2.05", "Zn -2.37 1.68 0.00"]}}, "notes_on_the_results": {"doubts": ["Atoms over two bonds from the defect moved by up to 1.2 Å, so the core has shifted or been rebuilt, and the value holds for one defect in each 16 Å of line."]}, "run_times": ["r²SCAN relaxation of the host alone in the dipole's cell, with a search for lower electronic states, in our DFT code (576 atoms): 44 s on one H100.", "a search of a defect's sites and shapes, with the learned potential PET-MAD, 2 runs (576 atoms): 380 to 842 s each on 16 vCPUs (AMD EPYC).", "r²SCAN relaxation of the defect in the dipole's cell, with a search for lower electronic states, in our DFT code, 18 runs (577 atoms): 57 to 116 s each on one H100.", "relaxations with a learned potential, and not DFT, 14 runs (577 atoms): 6 to 29 s each on one shared H100.", "r²SCAN relaxation of the host after the guest has left, in the dipole's cell, with a search for lower electronic states, in our DFT code, 4 runs (576 atoms): 42 to 58 s each on one H100.", "HSE06 single point of the defect in the dipole's cell, with a search for lower electronic states, in our DFT code, 3 runs (577 atoms): 118 to 127 s each on one H100.", "HSE06 single point of the host alone in the dipole's cell, with a search for lower electronic states, in our DFT code (576 atoms): 98 s on one H100.", "r²SCAN relaxation of carriers that the clean core traps, in the dipole's cell, with a search for lower electronic states, in our DFT code, 8 runs (576 atoms): 47 to 140 s each on one H100.", "dielectric-dependent r²SCAN hybrid single point of the defect in the dipole's cell, with a search for lower electronic states, in our DFT code (577 atoms): 152 s on one H100.", "dielectric-dependent r²SCAN hybrid single point of the host alone in the dipole's cell, with a search for lower electronic states, in our DFT code (576 atoms): 144 s on one H100.", "r²SCAN relaxation of the host alone in the perfect supercell, with a search for lower electronic states, in our DFT code (576 atoms): 46 s on one H100.", "r²SCAN relaxation of the defect in the perfect supercell, with a search for lower electronic states, in our DFT code, 7 runs (577 atoms): 58 to 88 s each on one H100.", "HSE06 single point of the defect in the perfect supercell, with a search for lower electronic states, in our DFT code (577 atoms): 120 s on one H100.", "HSE06 single point of the host alone in the perfect supercell, with a search for lower electronic states, in our DFT code (576 atoms): 96 s on one H100.", "dielectric-dependent r²SCAN hybrid single point of the defect in the perfect supercell, with a search for lower electronic states, in our DFT code (577 atoms): 155 s on one H100.", "dielectric-dependent r²SCAN hybrid single point of the host alone in the perfect supercell, with a search for lower electronic states, in our DFT code (576 atoms): 143 s on one H100."]}